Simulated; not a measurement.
{"formula": "Li2CaTa2O7", "space_group": "I4/mmm", "property": "effective masses", "method": {"name": "r²SCAN without spin–orbit coupling or phonons, as the bare bands' conductivity masses, averaged over each edge's carriers at 300 K", "program": "The DFT code and BoltzTraP2 26.3.1", "known_error": "In our tests against HSE06 with spin–orbit coupling, r²SCAN's mean masses were 8% off for the electrons of 12 semiconductors and 13% off for the holes of nine, which were mostly too light."}, "notes": ["A carrier's mass is the harmonic mean over directions.", "The distance to the next band is the least at one k-point, among the states within 0.1 eV of the edge.", "Values are capped at 50 mₑ. A heavier mass is only rough, and the interpolation's noise can make it far too light.", "Coordinates of k are in the reciprocal axes of the conventional cell.", "The remaining notes are on the crystal's structure and ground state.", "A real form can lie above another if it is made at high pressure or temperature. DFT can also misrank two forms, as r²SCAN puts rutile above anatase, and hcp Co above bcc.", "The gap in r²SCAN is typically 20 to 30% too narrow, by our tests."], "caution": "The crystal's structure or ground state is in some doubt; see the notes after the results.", "structure": {"cell": {"a": 3.922, "c": 18.187}, "sites": [["Li", "4d", 0, 0.5, 0.25], ["Ca", "2a", 0, 0, 0], ["Ta", "4e", 0, 0, 0.387], ["O", "2b", 0, 0, 0.5], ["O", "4e", 0, 0, 0.2835], ["O", "8g", 0, 0.5, 0.1006]], "relaxed_in": "r²SCAN", "starting_structure": "a calculated one from the Materials Project"}, "values": {"electron_mass_mₑ": 0.46, "electron_masses_by_direction_mₑ": {"in the ab plane": 0.31, "along c": "over 50"}, "electron_density_of_states_mass_mₑ": 1.2, "effective_density_of_conduction_states_at_300_K_per_cm3": 3.3e+19, "conduction_bottom_at": "Γ", "distance_to_the_next_conduction_band_eV": 0.12, "hole_mass_mₑ": 2.9, "hole_masses_by_direction_mₑ": {"in the ab plane": 2.3, "along c": 5.5}, "hole_density_of_states_mass_mₑ": 4.3, "effective_density_of_valence_states_at_300_K_per_cm3": 2.2e+20, "valence_top_at": "zone-boundary point k = (0.5, 0.5, 0)", "distance_to_the_next_valence_band_eV": 0.0}, "ground_state": {"method": "r²SCAN", "program": "dft", "energy_above_hull_meV_per_atom": 31, "magnetic_order": "none"}, "notes_on_the_results": {"notes": ["Electrons, whose edge lies at Γ: 0.31 mₑ in the ab plane and 660 along c, with a harmonic mean of 0.46. Their density-of-states mass, with all bands and valleys, is 1.20 mₑ. At the edge's own wavevector, the next band lies 0.14 eV higher. Among the states within 0.1 eV of the edge, that vertical distance falls to about 0.12 eV.", "The remaining notes are on the crystal's structure and ground state.", "The crystal lies 31 meV per atom above another structure of this formula, one from the Materials Project in space group Pnma."]}, "run_times": {"this_property": ["r²SCAN single point with band energies, 2 runs (12 atoms, 64 k-points): 9 s (bands at 60 k-points) and 13 s (bands at 136 k-points) on 4 vCPUs (AMD EPYC).", "r²SCAN single point with band energies, 4 runs (12 atoms, 64 k-points): from 8 s (bands at 245 k-points) to 12 s (bands at 320 k-points) on 16 vCPUs (AMD EPYC), summing to 41 s.", "BoltzTraP2, band interpolation and Boltzmann transport (12 atoms, 6 bands, 642 irreducible k-points): 26 s on 4 vCPUs (Intel Xeon).", "Together these used 14 vCPU-minutes."]}}